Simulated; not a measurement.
{"formula": "Cu2AlBS4", "space_group": "I-4", "property": "lattice thermal conductivity", "of": {"temperature_K": 300}, "method": {"name": "the phonons' Boltzmann equation with three-phonon, four-phonon and isotope scattering, and wave-like tunnelling between branches, on forces from r²SCAN", "program": "The DFT code, phono3py 4.13 and FourPhonon 1.3, with our own scripts for the force constants", "known_error": "In our test of r²SCAN near 300 K on 44 crystals that are bonded in three dimensions, it lay typically 13% above single crystals' measured values and 50% above polycrystals', and one in ten was off by a factor of 2."}, "notes": ["The crystal is taken as perfectly ordered, and any mixing of its elements on one kind of site, as in a solid solution, would usually lower the conductivity, and greatly if their masses differ widely.", "The conductivity is a mean over directions, for the perfect lattice as it is at 0 K, whether or not that survives to this temperature.", "The force constants were fitted to the forces in 178 randomly displaced supercells, with Born charges found by perturbation theory with r²SCAN.", "The strongest bonds set the cubic forces' share, which says little of a loosely held atom.", "The carriers' medians are weighted by the heat that each mode carries, and that of the free path needn't be the product of the other two. These medians follow whichever modes still carry the heat, so more scattering can raise them.", "Branches are counted from the lowest at each wavevector.", "The phonons' mesh has 1,210 wavevectors, and a listed mode's share of the heat is that of all its equivalent wavevectors together. The modes nearest Γ also stand for the longer waves that the mesh misses, so their shares, and those of the lowest frequencies, depend on the mesh.", "Tunnelling between branches is in the conductivity, and is left out of the shares of the heat and of the medians.", "The grains' walls are taken to scatter every phonon.", "An element's sites are numbered in the order in which the structure lists them.", "Wavevectors q are in the reciprocal axes of the conventional cell.", "The remaining notes are on the crystal's structure and ground state.", "r²SCAN puts Cu's and Ag's filled d levels too high, so such a compound's gap is typically 0.6 to 1.1 eV too narrow, and can close."], "structure": {"cell": {"a": 5.122, "c": 9.85}, "sites": [["Cu", "2a", 0, 0, 0], ["Cu", "2c", 0, 0.5, 0.25], ["Al", "2b", 0, 0, 0.5], ["B", "2d", 0, 0.5, 0.75], ["S", "8g", 0.2192, 0.2794, 0.6362]], "relaxed_in": "r²SCAN", "starting_structure": "a calculated one, made by putting other elements into a structure from the Materials Project or the Crystallography Open Database and relaxing it with the learned potential PET-OMat"}, "values": {"conductivity_W_per_m_K": 7.1, "conductivity_by_axis_W_per_m_K": {"a": 6.7, "b": 6.7, "c": 8.0}, "isotopically_pure_conductivity_W_per_m_K": 7.2, "conductivity_in_100_nm_grains_W_per_m_K": 2.8, "frequency_below_which_heat_is_carried_in_100_nm_grains_cm-1": {"50%": 58, "90%": 116}, "percent_of_heat_by_the_lowest_three_branches_in_100_nm_grains": 85, "lattice_thermal_diffusivity_mm2_per_s": 3.4, "isochoric_heat_capacity_MJ_per_m3_K": 2.11, "heat_carriers": {"median_free_path_nm": 180, "median_speed_km_per_s": 3.3, "median_lifetime_ps": 52, "percent_of_heat_capacity_that_carries_half_the_heat": 0.26}, "frequency_below_which_heat_is_carried_cm-1": {"50%": 42, "90%": 76}, "percent_of_heat_by_frequency_cm-1": {"0 to 40": 43, "40 to 60": 36, "60 to 80": 13, "80 to 100": 3, "100 to 120": 1, "over 120": 4}, "percent_of_heat_by_branch": {"1": 35, "2": 36, "3": 24, "4": 1, "5": 1, "6": 0, "7 to 24": 4}, "modes_that_carry_the_most_heat": [{"branch": 3, "at": "q = (1/11, 0, 0)", "equivalent_wavevectors": 4, "frequency_cm-1": 36, "speed_km_per_s": 6.0, "lifetime_ps": 94, "percent_of_heat": 8.7}, {"branch": 3, "at": "q = (0, 0, 1/5)", "equivalent_wavevectors": 2, "frequency_cm-1": 42, "speed_km_per_s": 5.9, "lifetime_ps": 110, "percent_of_heat": 6.2}, {"branch": 2, "at": "q = (1/11, 0, 0)", "equivalent_wavevectors": 4, "frequency_cm-1": 25, "speed_km_per_s": 4.0, "lifetime_ps": 110, "percent_of_heat": 4.8}, {"branch": 2, "at": "q = (1/11, 0, 1/5)", "equivalent_wavevectors": 8, "frequency_cm-1": 37, "speed_km_per_s": 3.9, "lifetime_ps": 60, "percent_of_heat": 4.4}, {"branch": 1, "at": "q = (1/11, 0, 1/5)", "equivalent_wavevectors": 8, "frequency_cm-1": 26, "speed_km_per_s": 2.9, "lifetime_ps": 99, "percent_of_heat": 4.1}, {"branch": 2, "at": "q = (1/11, 1/11, 1/5)", "equivalent_wavevectors": 8, "frequency_cm-1": 36, "speed_km_per_s": 3.2, "lifetime_ps": 88, "percent_of_heat": 3.9}, {"branch": 1, "at": "q = (0, 0, 1/5)", "equivalent_wavevectors": 2, "frequency_cm-1": 26, "speed_km_per_s": 3.8, "lifetime_ps": 170, "percent_of_heat": 3.8}, {"branch": 2, "at": "q = (0, 0, 1/5)", "equivalent_wavevectors": 2, "frequency_cm-1": 26, "speed_km_per_s": 3.8, "lifetime_ps": 170, "percent_of_heat": 3.8}], "heat_capacity_weighted_anharmonic_linewidth_percent_of_frequency": 2.0, "cubic_forces_at_classical_thermal_displacements_percent_of_harmonic": 17, "four_phonon_percent_of_heat_carrying_phonons_scattering": 10, "tunnelling_percent_of_conductivity": 2}, "ground_state": {"method": "r²SCAN", "program": "dft", "energy_above_hull_meV_per_atom": 12, "magnetic_order": "none"}, "notes_on_the_results": {"notes": ["The conductivity would be 11% higher without four-phonon scattering, and unchanged in the relaxation-time approximation.", "Our own correction for the longest sound waves, which phono3py's mesh samples poorly, gives 21% of the conductivity.", "Tunnelling isn't calculated again for the mean values without four-phonon scattering, with one isotope of each element and in grains, but is held at 0.14 W/(m K).", "By the fitted force constants, the lowest optical mode at Γ is 91 cm⁻¹, moving the atoms mostly perpendicular to c, with 81% of its kinetic energy on Cu (45% on Cu2 and 36% on Cu1) and 16% on S; and the lowest mode of the waves that double the cell, at q = (1/2, 1/2, 0), is 80 cm⁻¹, with 83% of its kinetic energy on Cu (48% on Cu1 and 36% on Cu2) and 16% on S.", "A separate calculation of its harmonic spectrum, by frozen waves, found no imaginary mode at its own wavevectors."]}, "run_times": {"this_property": ["Drawing of randomly displaced supercells: 1 s on 4 vCPUs (Intel Xeon).", "r²SCAN single point, 125 runs: from 7 s (24 atoms, 18 k-points) to 2.5 min (40 atoms, 24 k-points) on 4 vCPUs, summing to 41 min.", "r²SCAN single point, 57 runs: from 5 s (32 atoms, 18 k-points) to 26 s (40 atoms, 16 k-points) on 16 vCPUs, summing to 9.3 min.", "r²SCAN DFPT permittivity and Born charges with their ground state (8 atoms, 128 k-points, further k-points of its own for the field's response): 10 s on 16 vCPUs (AMD EPYC).", "phono3py and FourPhonon, phonon Boltzmann transport with three-phonon scattering and randomly sampled four-phonon processes, after a fit of force constants to given forces (8 atoms, 1,210 three-phonon q-points): 2.1 min on 16 vCPUs (AMD EPYC).", "Together these used 5.8 vCPU-hours."]}}